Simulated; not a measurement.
{"material": "LaC₂ on ZnO(10-10)", "family": "contacts to zinc oxide and gallium oxide", "design": {"semiconductor": "ZnO", "face": "(10-10)", "contact": "LaC2"}, "name": "LaC₂ on ZnO(10-10)", "semiconductor": "ZnO", "semiconductor_face": "(10-10)", "contact": "LaC2", "contact_structure": "relaxed from COD 4124622", "contact_space_group": "I4/mmm", "spin": "none, so any magnetic order is left out", "terminating_element": null, "segregated_element": null, "method": "Periodic cells of alternating semiconductor and contact, each with two interfaces and its own orientation of the contact, which takes the strain. The learned potential PET-MAD chose each cell's endings and arrangement. Our DFT code then relaxed all but the semiconductor's middle in r²SCAN (PAW, 480 eV). A barrier joins r²SCAN's Fermi level to the bulk's HSE06 band edges through the electrostatic potential in that middle, with spin–orbit coupling in the valence edge. It and the interface energy are means of the cell's two interfaces. The interface energy is against the bulk semiconductor and the strained contact, whose strain energy is the learned potential's, at the chemical potentials given, which are in the middle of any range that is left free, and against the pure element for any added atoms. That with no reservoir has each cell at the potentials that favour it least, of those that the two crystals allow. A relaxation has settled once its forces are under 0.12 eV/Å and the next step promises under 0.03 eV, or once they are under 0.35 eV/Å and two steps have gained under 0.03 eV.", "check_against_measurements": {"summary": "This method failed its comparison with measurements on such contacts. Against published electron barriers of 28 contacts on ZnO and β-Ga₂O₃, it was 0.57 eV off (root mean square), and 0.28 eV too low on average. The difference between two contacts was 0.75 eV off, which is worse than the 0.25 eV of predicting none, as it makes barriers vary with the metal far more than measured ones do. Compounds and interface energies are unchecked. That comparison came before the search was made to favour stoichiometric faces, and a rerun of most of its cases was still worse than predicting none. The calculated gaps of ZnO and β-Ga₂O₃ are only 2.50 and 4.19 eV, against a measured 3.35 (as quoted in Allen's thesis, University of Canterbury, 2008) and 4.88 (as quoted by Mock et al., Physical Review B 96, 245205, 2017), so hole barriers are probably too low. So these values are this method's, and aren't known to be a real contact's.", "properties": {}}, "notes": ["every interface is clean and at 0 K; the search lets the outer 3 to 4 Å of each crystal mix, which for a reactive metal can take up most or all of the contact, as that may be only 11 Å thick", "the search is short and can miss the lowest arrangement, and the barriers have no image lowering or band bending", "the k-mesh is shifted to leave out the zone's centre, so states at a band's very edge aren't sampled; a negative barrier means that the Fermi level lies in the band, and its size is rough", "VASP supplied the band edges' small steps from the k-mesh to the true extrema, and the spin–orbit shift", "in choosing the cells, any more or less O than a stoichiometric face has was priced at whichever end of the semiconductor's range of chemical potentials favours it least"], "caution": "Some of these results are doubtful; see the notes after them.", "electron_barrier_eV": -0.13, "hole_barrier_eV": 2.63, "hse06_band_gap_eV": 2.5, "interface_energy_J_per_m2": -1.65, "interface_energy_with_no_reservoir_J_per_m2": -0.2, "values_are": "means over the cells", "cells_without_a_result": 0, "barrier_standard_error_eV": 0.27, "barrier_standard_error_is": "from the 0.27 eV by which such a contact's cells usually scatter", "chemical_potentials_against_the_elements_eV": {"Zn": -1.64, "O": -1.64, "La": -0.6, "C": -0.3}, "cells": [{"contact_face": "(110)", "contact_strains_percent": [-1.5, -6.5], "area_angstrom2": 33.8, "formula": "C20La12O32Zn29", "electron_barrier_eV": -0.13, "hole_barrier_eV": 2.63, "interface_energy_J_per_m2": -1.65, "rough_electron_barriers_at_the_semiconductors_upper_and_lower_faces_from_the_field_in_its_middle_eV": [0.04, -0.31], "k_mesh": [6, 4, 1], "largest_force_eV_per_angstrom": 0.115, "relaxation_settled": true, "thickest_mixed_layer_angstrom": 1.2, "contact_atoms": 32, "contact_atoms_over_3.6_angstrom_from_the_semiconductors": 18, "structure_from_the_learned_potential": {"lattice_angstrom": [[0.0, 5.226, 0.0], [-6.478, 0.0, 0.0], [-0.547, 2.326, 37.177]], "species": ["C", "C", "C", "La", "C", "La", "C", "C", "C", "La", "La", "C", "O", "La", "O", "Zn", "Zn", "Zn", "O", "O", "O", "O", "Zn", "Zn", "O", "Zn", "Zn", "O", "Zn", "O", "Zn", "O", "Zn", "O", "Zn", "O", "Zn", "O", "Zn", "O", "Zn", "O", "Zn", "O", "Zn", "O", "Zn", "O", "Zn", "O", "Zn", "O", "Zn", "O", "Zn", "O", "Zn", "O", "Zn", "O", "Zn", "Zn", "O", "O", "O", "Zn", "O", "Zn", "Zn", "O", "La", "O", "O", "Zn", "O", "La", "C", "C", "La", "C", "C", "La", "C", "C", "La", "C", "C", "C", "C", "La", "La", "C", "C"], "cartesian_positions_angstrom": [[-5.501, 4.189, -15.879], [-4.218, 4.185, -15.859], [-0.991, 1.63, -15.87], [-1.623, 4.252, -15.913], [-2.283, 1.633, -15.841], [-4.882, 1.565, -15.928], [-5.167, 1.44, -13.256], [-0.992, 4.358, -13.164], [-2.29, 4.441, -13.112], [-1.507, 1.824, -13.116], [-4.861, 3.996, -13.052], [-5.406, 1.147, -12.031], [-1.619, 2.612, -10.507], [-1.524, 4.96, -10.466], [-4.868, 3.432, -10.429], [-4.878, 0.174, -10.301], [-3.349, 2.558, -9.429], [-6.354, 2.54, -9.402], [-3.305, 0.584, -9.278], [-6.384, 0.599, -9.141], [-3.237, 3.204, -7.58], [-0.007, 3.203, -7.556], [-3.265, 5.176, -7.384], [-6.455, 5.163, -7.296], [-1.638, 0.597, -6.524], [-1.627, 2.577, -6.571], [-4.854, 2.598, -6.556], [-4.84, 0.626, -6.481], [-4.855, -0.014, -4.603], [-4.858, 3.238, -4.711], [-1.623, -0.013, -4.626], [-1.62, 3.232, -4.722], [0.0, 2.62, -3.74], [0.0, 0.64, -3.74], [-3.239, 2.62, -3.74], [-3.239, 0.64, -3.74], [-3.239, 0.008, -1.87], [-3.239, 3.253, -1.87], [0.0, 0.008, -1.87], [0.0, 3.253, -1.87], [-4.858, 2.62, -0.935], [-4.858, 0.64, -0.935], [-1.619, 2.62, -0.935], [-1.619, 0.64, -0.935], [-1.619, 0.008, 0.935], [-1.619, 3.253, 0.935], [-4.858, 0.008, 0.935], [-4.858, 3.253, 0.935], [-3.239, 2.62, 1.87], [-3.239, 0.64, 1.87], [0.0, 2.62, 1.87], [0.0, 0.64, 1.87], [0.0, 0.008, 3.74], [0.0, 3.253, 3.74], [-3.239, 0.008, 3.74], [-3.239, 3.253, 3.74], [-1.606, 2.617, 4.653], [-1.617, 0.642, 4.649], [-4.867, 2.626, 4.659], [-4.873, 0.643, 4.696], [-1.631, 5.175, 6.443], [-4.9, 5.256, 6.55], [-4.908, 3.264, 6.571], [-1.481, 3.198, 6.569], [-3.23, 0.738, 7.309], [-3.212, 2.807, 7.342], [-0.114, 0.481, 7.597], [-6.4, 2.464, 7.615], [-6.448, 4.667, 9.219], [-2.908, 3.215, 9.294], [-2.674, 0.877, 9.548], [-6.115, 2.764, 9.588], [-4.782, 0.225, 10.048], [-4.448, 3.511, 10.348], [-1.032, 5.099, 10.829], [-5.83, 1.192, 11.856], [-4.728, 3.744, 12.417], [-3.192, 1.295, 12.586], [-2.062, 3.967, 12.61], [-5.902, 3.801, 12.894], [-1.995, 1.401, 12.976], [-5.422, 3.914, 15.491], [-2.831, 3.95, 15.473], [-1.553, 3.945, 15.488], [-2.181, 1.33, 15.673], [-6.047, 1.305, 15.691], [-4.777, 1.304, 15.718], [-6.058, 3.925, 18.37], [-2.815, 1.325, 18.458], [-2.179, 3.935, 18.468], [-5.412, 1.308, 18.484], [-4.776, 3.922, 18.37], [-1.527, 1.321, 18.462]]}, "structure_relaxed_in_r2scan": {"lattice_angstrom": [[0.0, 5.226, 0.0], [-6.478, 0.0, 0.0], [-0.577, 2.211, 37.253]], "species": ["C", "C", "C", "La", "C", "La", "C", "C", "C", "La", "La", "C", "O", "La", "O", "Zn", "Zn", "Zn", "O", "O", "O", "O", "Zn", "Zn", "O", "Zn", "Zn", "O", "Zn", "O", "Zn", "O", "Zn", "O", "Zn", "O", "Zn", "O", "Zn", "O", "Zn", "O", "Zn", "O", "Zn", "O", "Zn", "O", "Zn", "O", "Zn", "O", "Zn", "O", "Zn", "O", "Zn", "O", "Zn", "O", "Zn", "Zn", "O", "O", "O", "Zn", "O", "Zn", "Zn", "O", "La", "O", "O", "Zn", "O", "La", "C", "C", "La", "C", "C", "La", "C", "C", "La", "C", "C", "C", "C", "La", "La", "C", "C"], "cartesian_positions_angstrom": [[-5.519, 4.252, -15.943], [-4.235, 4.254, -15.977], [-1.003, 1.697, -15.899], [-1.639, 4.309, -15.903], [-2.288, 1.689, -15.919], [-4.89, 1.64, -15.964], [-5.014, 1.556, -13.245], [-0.964, 4.381, -13.16], [-2.283, 4.4, -13.168], [-1.538, 1.813, -13.083], [-4.866, 4.082, -13.175], [-5.218, 1.187, -12.041], [-1.625, 2.609, -10.509], [-1.579, 4.92, -10.51], [-4.864, 3.444, -10.36], [-4.876, 0.18, -10.335], [-3.358, 2.549, -9.429], [-6.356, 2.533, -9.419], [-3.316, 0.596, -9.262], [-6.406, 0.597, -9.188], [-3.235, 3.203, -7.56], [-0.013, 3.199, -7.548], [-3.271, 5.178, -7.4], [-6.46, 5.168, -7.352], [-1.636, 0.596, -6.526], [-1.626, 2.574, -6.572], [-4.86, 2.597, -6.564], [-4.854, 0.623, -6.486], [-4.856, -0.011, -4.622], [-4.858, 3.237, -4.702], [-1.622, -0.012, -4.644], [-1.62, 3.231, -4.708], [0.0, 2.62, -3.74], [0.0, 0.64, -3.74], [-3.239, 2.62, -3.74], [-3.239, 0.64, -3.74], [-3.239, 0.008, -1.87], [-3.239, 3.253, -1.87], [0.0, 0.008, -1.87], [0.0, 3.253, -1.87], [-4.858, 2.62, -0.935], [-4.858, 0.64, -0.935], [-1.619, 2.62, -0.935], [-1.619, 0.64, -0.935], [-1.619, 0.008, 0.935], [-1.619, 3.253, 0.935], [-4.858, 0.008, 0.935], [-4.858, 3.253, 0.935], [-3.239, 2.62, 1.87], [-3.239, 0.64, 1.87], [0.0, 2.62, 1.87], [0.0, 0.64, 1.87], [0.0, 0.008, 3.74], [0.0, 3.253, 3.74], [-3.239, 0.008, 3.74], [-3.239, 3.253, 3.74], [-1.612, 2.63, 4.679], [-1.614, 0.654, 4.638], [-4.862, 2.634, 4.675], [-4.868, 0.654, 4.675], [-1.614, 5.237, 6.474], [-4.859, 5.295, 6.556], [-4.867, 3.308, 6.536], [-1.519, 3.261, 6.555], [-3.206, 0.786, 7.336], [-3.22, 2.839, 7.432], [-0.053, 0.563, 7.546], [-6.41, 2.563, 7.579], [-6.39, 4.874, 9.258], [-2.968, 3.227, 9.383], [-2.7, 0.889, 9.648], [-6.163, 2.933, 9.444], [-4.761, 0.262, 10.228], [-4.575, 3.469, 10.413], [-1.006, 5.174, 10.843], [-5.766, 1.035, 12.22], [-4.805, 3.674, 12.511], [-3.106, 1.245, 12.696], [-2.116, 3.878, 12.565], [-6.029, 3.612, 12.866], [-1.873, 1.305, 12.992], [-5.451, 3.836, 15.522], [-2.87, 3.875, 15.48], [-1.586, 3.866, 15.481], [-2.234, 1.256, 15.64], [-6.102, 1.224, 15.612], [-4.826, 1.223, 15.609], [-6.093, 3.869, 18.41], [-2.849, 1.26, 18.456], [-2.212, 3.883, 18.42], [-5.446, 1.257, 18.458], [-4.809, 3.879, 18.388], [-1.566, 1.271, 18.492]]}}], "notes_on_the_results": {"notes": ["in cell 1 one or more of the contact's atoms have at least four O neighbours, as in their oxide, which the mixed layer's thickness can miss; the barrier is that of this reacted interface", "in cell 1 the two interfaces together hold much more O than the semiconductor's formula gives, as the search could add and remove atoms; a real contact with less O to draw on could have another barrier", "at electron barriers under 0.37 eV the Fermi level is inside r²SCAN's own conduction band, whose electrons may hold the barrier up", "a negative interface energy may mean that the two crystals gain by reacting, or may come from where a free chemical potential was put in its range. The barrier is that of the arrangements found, and another search could give a different one", "the search could add or remove atoms at the chemical potentials given, as if from a reservoir, and the interface energy includes what that gained; had the two crystals been their only source, with pure elements left over, the same cells would give −0.20 J/m², or less if those elements reacted in turn"]}, "run_times": ["structure search with the learned potential PET-MAD (93 atoms): 510 s on 16 vCPUs (AMD EPYC).", "r²SCAN relaxation in our DFT code (93 atoms): 123 s on 16 vCPUs (AMD EPYC).", "r²SCAN single point in our DFT code (93 atoms): 181 s on 16 vCPUs (AMD EPYC)."]}